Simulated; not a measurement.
{"formula": "Pd5ZnIn2", "space_group": "Pbam", "property": "electric field gradients and quadrupole couplings", "method": {"name": "r²SCAN", "program": "our DFT code", "known_error": "In our tests on 74 crystals, 83 quadrupole couplings of various elements lay typically 10% from the measured ones, and within 25% four times in five, though small ones can be far off."}, "notes": ["The gradients are for atoms at rest. Vzz is the tensor's principal value of largest size. A coupling is the size of eQVzz/h, for the isotope's tabulated quadrupole moment Q (Stone, IAEA, INDC(NDS)-0833, 2021). A site's number counts its element's sites in the structure's order.", "Spin–orbit coupling is left out, which can move the gradients at and beside In. In our tests it moved some heavy elements' by next to nothing, and Bi's in Bi₂Se₃ by over half."], "caution": "Some of these results are doubtful; see the notes after them.", "values": {"sites": {"Pd1": {"Vzz_1e21_V_per_m2": -6.72, "asymmetry": 0.49, "isotope": "105Pd", "quadrupole_coupling_size_MHz": 107, "highest_NQR_line_MHz": 30.8}, "Pd2": {"Vzz_1e21_V_per_m2": -6.55, "asymmetry": 0.3, "isotope": "105Pd", "quadrupole_coupling_size_MHz": 104, "highest_NQR_line_MHz": 30.8}, "Pd3": {"Vzz_1e21_V_per_m2": -5.0, "asymmetry": 0.14, "isotope": "105Pd", "quadrupole_coupling_size_MHz": 79.8, "highest_NQR_line_MHz": 23.8}, "Zn": {"Vzz_1e21_V_per_m2": 3.73, "asymmetry": 0.57, "isotope": "67Zn", "quadrupole_coupling_size_MHz": 11.0, "highest_NQR_line_MHz": 3.12}, "In": {"Vzz_1e21_V_per_m2": 2.17, "asymmetry": 0.15, "Vzz_axis": "at 79° to its shortest bond (to Pd)", "isotope": "115In", "quadrupole_coupling_size_MHz": 40.6, "highest_NQR_line_MHz": 6.75}}}, "structure": {"cell": {"a": 5.576, "b": 10.971, "c": 4.143}, "sites": [["Pd", "2a", 0, 0, 0], ["Pd", "4g", 0.0622, 0.2594, 0], ["Pd", "4h", 0.1919, 0.606, 0.5], ["Zn", "2c", 0, 0.5, 0], ["In", "4h", 0.1842, 0.86, 0.5]], "relaxed_in": "r²SCAN", "starting_structure": "a calculated one from the Alexandria database"}, "ground_state": {"method": "r²SCAN", "program": "our DFT code", "energy_above_hull_meV_per_atom": 0, "magnetic_order": "none"}, "notes_on_the_results": {"notes": ["At In, a coarser mesh of k-points changes the gradient by 5%.", "By Löwdin's projections, In's p orbital along the axis of Vzz holds 0.73 electrons, and the two across it 0.71 each on average. These counts move charge from anions to cations, so they compare only between sites with like neighbours, and to about 0.03 electron. In our tests an imbalance of under 0.2 electron followed the gradient poorly.", "The gradient at Pd1, Pd2 and Pd3 is what is left of large parts that cancel. In our repeats of gradients over 0.3 × 10²¹ V/m² that passed our other checks, our DFT code's and VASP's sizes differed by over a quarter at 3 of 36 sites of Pd and 12 of 55 of Pt.", "At Pd1, Pd2, Pd3 and Zn, a coarser mesh of k-points may change the gradient by up to a quarter, or by 0.04 × 10²¹ V/m² where it is small."]}, "run_times": {"this_property": ["Our DFT code, r²SCAN single point with electric field gradients, 2 runs (16 atoms): 27 s (378 k-points) and 43 s (704 k-points) on 16 vCPUs (Intel Xeon).", "Our DFT code, r²SCAN single point (16 atoms, 378 k-points): 66 s on 16 vCPUs (Intel Xeon).", "Together these used 36 vCPU-minutes."]}}